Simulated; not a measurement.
{"formula": "KCrP2Se7", "space_group": "C2", "property": "band gap", "method": {"name": "HSE06, without phonons or spin–orbit coupling", "program": "dft", "known_error": "In our tests on 44 magnetic insulators of 3d metals, HSE06 missed the measured gap, mostly an edge of absorption, by 0.7 eV on average, and was usually too wide."}, "notes": ["Whether the gap is direct is judged in the zone of the magnetic cell, which is twice as large as the crystal's primitive cell and folds its bands.", "HSE06 can open a false gap in a magnetic chalcogenide, pnictide or intermetallic compound of V, Cr, Fe, Co or Ni that is really a metal, or make a real gap far too wide: in one of our tests three times the measured one.", "The remaining notes are on the crystal's structure and ground state.", "r²SCAN+rVV10 can choose the wrong magnetic order, or give one to a crystal that really has none."], "structure": {"cell": {"a": 9.055, "b": 10.125, "c": 6.545, "beta": 98.3}, "sites": [["K", "2a", 0, 0, 0], ["Cr", "2b", 0, 0.4137, 0.5], ["P", "4c", 0.2036, 0.7602, 0.578], ["Se", "2b", 0, 0.8964, 0.5], ["Se", "4c", 0.15, 0.5817, 0.7377], ["Se", "4c", 0.1554, 0.3909, 0.2107], ["Se", "4c", 0.1786, 0.2428, 0.6895]], "relaxed_in": "r²SCAN+rVV10", "starting_structure": "a calculated one from the Open Quantum Materials Database"}, "values": {"band_gap_eV": 2.31, "gap_type": "indirect", "least_direct_gap_eV": 2.36}, "ground_state": {"method": "r²SCAN+rVV10", "program": "dft", "energy_above_hull_meV_per_atom": 5, "band_gap_eV": 1.68, "magnetic_order": "antiferromagnetic"}, "run_times": {"this_property": ["HSE06 single point with band energies (22 atoms, 12 k-points, bands at 7 k-points, spin-polarised): 65 s on 16 vCPUs (AMD EPYC)."]}}